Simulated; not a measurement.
{"material": "amorphous Sn₇₀In₃₀ oxide", "family": "amorphous oxide semiconductors", "design": {"base": "Sn", "second": "In", "second_percent": 30, "third": null, "third_percent": 0, "fourth": null, "fourth_percent": 0}, "nominal_atomic_percent": {"In": 10.53, "O": 64.91, "Sn": 24.56}, "method": "One cell of this glass, which learned potentials quenched from the melt and DFT then relaxed. One cell's values scatter about the glass's. Springs kept the hot anions from pairing. So fast a quench leaves more disorder than a real glass has, and the composition may really crystallise or unmix. VASP then calculated the cells in r²SCAN+rVV10 at one k-point, without spin. A cell counts as relaxed if no force is over 0.15 eV/Å. A learned potential proposes how the ions follow a strain or a field, and directions in which it slides are pinned. That can leave one cell's modulus a fifth too high. The moduli are Voigt's averages, an upper bound. Neighbours are counted within 1.32 times the cation's usual distance to its three nearest anions, and their means are over the cations. The mean bond length averages each kind of bond's median. The formation energy is from the elements' crystals and molecules, whose runs had their own cutoff and k-meshes, with no correction. The electrons' responses are plain r²SCAN's. ε∞ is from our DFT code, by perturbation theory on a 3×3×3 mesh, with the cells as VASP had relaxed them. The ions' part of κ is VASP's, with Born charges from a finite field at one k-point. The spectrum is VASP's, of independent electrons on a 3×3×3 mesh, with the empty bands raised by HSE06's shift. Tauc's line is fitted where α is 30,000 to 200,000 per cm, and no gap is given where it ends well below the cells' lowest transitions. The index is at 633 nm, from our DFT code's ε∞, with that spectrum's dispersion.", "check_against_measurements": {"summary": "Against measurements on dense films and bulk glasses of oxides and oxynitrides, this method's mean error, and its root-mean-square error in a change, were: density 1% low and 5% (45 cases); Young's modulus 18% low and 21% (29 cases); index 1% high and 3% (34 cases); dielectric constant κ 3% low and 37% (76 cases); Tauc gap 13% low and 23% (31 cases, and 1 with no value). Over amorphous materials of all sorts, they were 1% high and 2% for 50 bond lengths, and 1% high and 13% for 53 coordination numbers. No formation energy or thermal conductivity was compared. Those cases had ε∞ from VASP's finite field at one k-point, so the index and κ with our DFT code's ε∞ haven't been compared with measurements.", "properties": {"density": {"bar": "met", "least_change_taken_as_resolved": "12%"}, "Young's modulus": {"bar": "missed, with an error in a change of 21% (23% among films), against a bar of 11% and 64% for predicting no change", "least_change_taken_as_resolved": "26%"}, "refractive index": {"bar": "missed, with an error in a change of 4.1% among films, against a bar of 3.5% and 19% for predicting no change", "least_change_taken_as_resolved": "7%"}, "dielectric constant κ": {"bar": "missed, with an error in a change of 37% (45% among films), against a bar of 15% and 90% for predicting no change", "least_change_taken_as_resolved": "57%"}, "mean bond length": {"bar": "missed, with an error in a change of 2.7% among films, against a bar of 2% and 22% for predicting no change", "least_change_taken_as_resolved": "4%"}, "mean coordination number": {"bar": "missed, with an error in a change of 13% (15% among films), against a bar of 10% and 69% for predicting no change", "least_change_taken_as_resolved": "17%"}}}, "atoms_in_the_cell": {"In": 10, "O": 63, "Sn": 24}, "density_g_per_cm3": 6.68, "youngs_modulus_gpa": 125.014, "mean_coordination": 5.912, "mean_bond_length_angstrom": 2.096, "formation_energy_ev_per_atom": -1.76, "static_dielectric_constant": 15.699, "refractive_index": 2.147, "bulk_modulus_gpa": 123.91, "shear_modulus_gpa": 46.933, "electronic_dielectric_constant": 4.365, "hse06_gap_between_levels_at_gamma_ev": 2.283, "failures": [], "structure_from_the_learned_potential": {"cubic_cell_side_angstrom": 10.763, "positions_angstrom": {"In": [[7.209, 8.164, 6.787], [9.599, 8.531, 9.475], [2.046, 6.97, 4.413], [10.655, 3.41, 5.665], [0.137, 4.71, 2.561], [1.202, 5.535, 9.935], [7.566, 4.878, 4.969], [10.276, 6.115, 7.252], [9.833, 0.234, 6.979], [1.942, 8.497, 7.367]], "O": [[8.574, 8.517, 3.238], [7.679, 0.794, 4.337], [8.138, 10.083, 9.986], [8.711, 1.683, 7.909], [6.961, 5.422, 0.687], [10.274, 9.109, 0.636], [3.685, 9.853, 6.572], [1.762, 2.608, 6.183], [7.602, 3.798, 9.051], [2.988, 3.343, 2.955], [10.163, 1.426, 5.262], [0.841, 0.81, 0.582], [3.376, 7.478, 8.549], [6.031, 6.367, 6.295], [6.109, 0.826, 6.697], [1.49, 6.308, 2.585], [4.528, 10.201, 10.054], [5.596, 1.576, 9.095], [6.171, 9.121, 8.345], [1.307, 4.902, 7.956], [3.083, 1.25, 7.925], [1.222, 4.804, 4.757], [10.407, 10.62, 9.086], [9.711, 6.383, 1.961], [4.241, 5.777, 1.696], [5.023, 7.636, 10.679], [1.111, 4.075, 0.735], [8.884, 0.334, 2.188], [5.854, 5.739, 8.92], [3.733, 8.192, 3.636], [2.159, 9.604, 9.222], [0.611, 8.619, 3.622], [3.41, 4.888, 9.463], [3.465, 7.019, 5.973], [1.719, 7.207, 0.13], [4.008, 2.019, 5.224], [3.849, 4.173, 6.925], [6.479, 8.54, 1.843], [6.714, 3.282, 6.021], [2.147, 0.196, 4.058], [9.495, 4.171, 7.143], [2.513, 9.18, 1.449], [4.316, 5.163, 4.338], [6.664, 6.085, 3.464], [6.428, 8.689, 4.884], [6.279, 3.117, 3.439], [8.446, 7.052, 8.134], [3.508, 1.017, 1.709], [0.717, 2.386, 8.692], [2.897, 2.127, 10.246], [0.645, 7.459, 5.946], [0.368, 7.476, 8.59], [1.034, 10.363, 6.763], [5.278, 0.044, 3.647], [6.272, 0.187, 1.054], [8.969, 6.434, 5.436], [9.173, 3.782, 4.0], [7.972, 7.578, 10.645], [9.248, 2.257, 0.029], [5.087, 3.375, 0.706], [0.323, 2.556, 2.797], [9.791, 5.119, 9.742], [9.0, 9.238, 6.266]], "Sn": [[4.874, 1.409, 0.253], [1.529, 0.662, 9.428], [3.491, 10.116, 2.944], [5.918, 1.685, 4.816], [7.78, 6.947, 1.923], [9.605, 3.171, 9.08], [9.328, 1.76, 3.485], [4.844, 10.635, 8.012], [2.515, 0.668, 5.925], [7.827, 5.764, 9.606], [5.16, 7.142, 4.562], [4.966, 5.44, 10.701], [9.571, 0.334, 0.285], [4.837, 4.155, 2.598], [3.235, 8.453, 10.422], [1.898, 2.337, 1.456], [6.876, 2.415, 7.803], [9.813, 8.156, 4.767], [2.986, 3.786, 5.016], [2.571, 3.307, 8.296], [0.702, 7.965, 1.722], [4.343, 6.037, 7.567], [6.422, 9.201, 10.578], [7.098, 9.976, 3.129]]}}, "structure_relaxed_by_dft": {"cubic_cell_side_angstrom": 10.756, "positions_angstrom": {"In": [[7.196, 8.165, 6.783], [9.597, 8.526, 9.462], [2.049, 6.957, 4.414], [10.646, 3.404, 5.67], [0.147, 4.71, 2.573], [1.203, 5.524, 9.93], [7.557, 4.871, 4.971], [10.272, 6.118, 7.239], [9.822, 0.227, 6.974], [1.941, 8.49, 7.36]], "O": [[8.558, 8.519, 3.234], [7.672, 0.8, 4.329], [8.129, 10.077, 9.982], [8.701, 1.683, 7.897], [6.954, 5.415, 0.689], [10.262, 9.092, 0.638], [3.681, 9.841, 6.577], [1.757, 2.605, 6.182], [7.59, 3.797, 9.044], [2.997, 3.335, 2.953], [10.153, 1.416, 5.259], [0.841, 0.81, 0.586], [3.379, 7.473, 8.546], [6.032, 6.358, 6.286], [6.103, 0.82, 6.695], [1.502, 6.305, 2.578], [4.527, 10.203, 10.059], [5.59, 1.583, 9.096], [6.168, 9.124, 8.344], [1.309, 4.897, 7.939], [3.086, 1.257, 7.918], [1.22, 4.799, 4.749], [10.404, 10.616, 9.078], [9.704, 6.374, 1.989], [4.232, 5.782, 1.691], [5.021, 7.627, 10.667], [1.112, 4.071, 0.74], [8.889, 0.328, 2.193], [5.854, 5.737, 8.906], [3.725, 8.189, 3.633], [2.17, 9.608, 9.21], [0.607, 8.619, 3.613], [3.407, 4.873, 9.461], [3.463, 7.024, 5.978], [1.719, 7.205, 0.122], [4.003, 2.012, 5.219], [3.849, 4.171, 6.917], [6.461, 8.527, 1.84], [6.701, 3.286, 6.023], [2.136, 0.192, 4.057], [9.485, 4.175, 7.142], [2.516, 9.176, 1.444], [4.297, 5.175, 4.33], [6.653, 6.075, 3.456], [6.416, 8.691, 4.879], [6.27, 3.124, 3.45], [8.436, 7.04, 8.117], [3.509, 1.013, 1.711], [0.713, 2.392, 8.692], [2.9, 2.126, 10.244], [0.646, 7.458, 5.936], [0.371, 7.473, 8.58], [1.032, 10.357, 6.76], [5.272, 0.043, 3.65], [6.281, 0.189, 1.068], [8.973, 6.417, 5.411], [9.159, 3.775, 4.001], [7.974, 7.567, 10.638], [9.228, 2.247, 0.025], [5.098, 3.374, 0.708], [0.328, 2.548, 2.799], [9.783, 5.115, 9.747], [8.991, 9.225, 6.253]], "Sn": [[4.881, 1.409, 0.261], [1.526, 0.667, 9.426], [3.488, 10.11, 2.943], [5.913, 1.68, 4.818], [7.775, 6.941, 1.924], [9.593, 3.17, 9.074], [9.32, 1.764, 3.484], [4.837, 10.634, 8.011], [2.51, 0.665, 5.921], [7.821, 5.759, 9.597], [5.16, 7.141, 4.552], [4.962, 5.436, 10.689], [9.569, 0.325, 0.29], [4.843, 4.166, 2.596], [3.235, 8.449, 10.412], [1.9, 2.332, 1.457], [6.866, 2.413, 7.799], [9.803, 8.144, 4.755], [2.986, 3.778, 5.008], [2.57, 3.303, 8.286], [0.714, 7.962, 1.718], [4.346, 6.036, 7.555], [6.42, 9.188, 10.57], [7.087, 9.979, 3.112]]}}, "run_times": ["r²SCAN response to a field in our DFT code, 4 runs (97 atoms): 25 to 35 s each on one H100."]}